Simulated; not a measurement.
{"formula": "MoFeCoNi", "space_group": "I-4m2", "property": "magnetic ground state among collinear orders", "method": {"name": "r²SCAN", "program": "dft", "known_error": "On metals of V to Ni other than oxides and halides in our tests, it told rightly whether a magnet has a net moment or is an antiferromagnet in 82 of 96, made strong magnets' net moments 14% too large on average, and gave moments to 13 of 22 that have no magnetic order. Its competing phases and elements may have used any of our builds. Put on one zero, their energies agreed within 0.13 meV per atom in nine of ten, but about one magnetic run in fifty ended in another state."}, "notes": ["The moments are spins alone, and a site's is that within a sphere whose radius is about 0.4 of its atom's shortest bond.", "The polarisation is averaged over about 0.1 eV.", "Moments that are too large can reverse the polarisation's sign, as they do in iron.", "r²SCAN puts the magnetic metals Cr, Fe and Co too low in energy beside many of their compounds, so one that has been made can seem unstable, most of all where that element is among its competing phases.", "In our tests r²SCAN made most magnetic metals' net moments too large, a few by over half. A weak moment can be several times too large, and even a large one may not be real."], "caution": "Some of these results are doubtful; see the notes after them.", "structure": {"cell": {"a": 3.642, "c": 7.187}, "sites": [["Mo", "2a", 0, 0, 0], ["Fe", "2b", 0, 0, 0.5], ["Co", "2c", 0, 0.5, 0.25], ["Ni", "2d", 0, 0.5, 0.75]], "relaxed_in": "r²SCAN", "starting_structure": "a calculated one from the Alexandria database"}, "values": {"magnetic_order": "ferromagnetic", "kind_of_order_is_decided_in_this_method": true, "net_moment_μB_per_formula_unit": 2.96, "magnetisation_T": 0.72, "site_moments_μB": {"Mo": -0.41, "Fe": 2.59, "Co": 1.16, "Ni": -0.1}, "spin_polarisation_at_fermi_level_percent": 13, "list_of_orders": [{"order": "parallel spins", "energy_meV_per_magnetic_atom": 0}, {"order": "spins opposed in 1/4 of the Co–Fe pairs at 2.56 Å, half of the Co–Co pairs at 3.64 Å and 1/4 of the Co–Fe pairs at 5.69 Å", "energy_meV_per_magnetic_atom": 35}, {"order": "spins opposed in 1/4 of the Co–Fe pairs at 2.56 Å, half of the Co–Co pairs at 3.64 Å and 3/4 of the Co–Fe pairs at 5.69 Å (1.4 μB on Co)", "energy_meV_per_magnetic_atom": 43}]}, "ground_state": {"method": "r²SCAN", "program": "dft", "energy_above_hull_meV_per_atom": 205}, "notes_on_the_results": {"notes": ["By their coarse meshes of k-points, the list's energies can be several meV off.", "The opposed moments on Mo are too small to count in the order's name, and over 0.5 μB they would make it ferrimagnetic.", "This is the lowest state found from 12 collinear starts. The list's distances and energies, per Fe or Co atom, are from rougher runs with fewer k-points, on the structure relaxed from parallel spins. With the two compared states relaxed and with the full k-points, the best other state of short period (spins opposed in 1/4 of the Co–Fe pairs at 2.56 Å, half of Co–Co at 3.64 Å and 3/4 of Co–Fe at 5.69 Å) lies 37 meV per Fe or Co atom higher. An order that turns over less often, as with two layers up and two down, or unevenly, as with one spin in four, lies closer to parallel spins, at +30 meV per Fe or Co atom with the full k-points, but isn't counted as the best other state. The list leaves out further states, from +97 up."]}}